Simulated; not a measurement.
{"formula": "Fe12NiGe3", "space_group": "Pm-3m", "property": "relaxed structure and formation energy", "method": {"name": "r²SCAN", "program": "dft", "known_error": "On magnetic metals in our tests, it missed measured formation enthalpies by 0.08 eV per atom and volumes by 2% on average. Its competing phases and elements may have used any of our builds. Put on one zero, their energies agreed within 0.13 meV per atom in nine of ten, but about one magnetic run in fifty ended in another state."}, "notes": ["A learned potential took the relaxation's first steps, and DFT finished it. No distortion of lower symmetry was looked for, except any that an order of spins or orbitals brings, so the crystal may be unstable against one.", "The hull is built from a list of measured and predicted phases of these elements, in the same method. Most of those were relaxed by a learned potential and then loosely by DFT, which in a few left the potential's cell as it was.", "In our tests the cohesive energies of 22 transition metals missed by 0.4 eV per atom on average, and a compound carries its elements' errors in proportion.", "The states at the Fermi level are averaged over about 0.1 eV.", "A label such as Fe1 counts that element's sites, in the structure's order.", "The formation energy is relative to ferromagnetic bcc Fe, ferromagnetic fcc Ni and diamond Ge.", "Our list of phases has no other structure of this formula, so none was compared.", "r²SCAN puts the magnetic metals Cr, Fe and Co too low in energy beside many of their compounds, so one that has been made can seem unstable, most of all where that element is among its competing phases. In our tests, the formation energies of CoSb, Co₂P, Zr₂Co, HfCo₂, FeGe, FeSi and Cr₃Si lay about 0.1 to 0.2 eV per atom above measured ones, but those of Pt's alloys with Cr or Fe (CrPt₃, FePt, FePt₃ and Fe₃Pt) lay about as far below.", "r²SCAN can give a metal moments that are too large, or that the real one lacks, and can choose the wrong order."], "caution": "Some of these results are doubtful; see the notes after them.", "structure": {"cell": {"a": 5.767}, "sites": [["Fe", "1a", 0, 0, 0], ["Fe", "3d", 0.5, 0, 0], ["Fe", "8g", 0.2473, 0.2473, 0.2473], ["Ni", "1b", 0.5, 0.5, 0.5], ["Ge", "3c", 0, 0.5, 0.5]], "relaxed_in": "r²SCAN", "before_relaxation": {"source": "a calculated one, made by putting other elements into a structure from the Materials Project or the Crystallography Open Database and relaxing it with the learned potential PET-OMat", "space_group": "Pm-3m", "cell": {"a": 5.718}, "sites": [["Fe", "1a", 0, 0, 0], ["Fe", "3d", 0.5, 0, 0], ["Fe", "8g", 0.2474, 0.2474, 0.2474], ["Ni", "1b", 0.5, 0.5, 0.5], ["Ge", "3c", 0, 0.5, 0.5]]}}, "values": {"formation_energy_eV_per_atom": -0.012, "energy_above_hull_meV_per_atom": 71, "cohesive_energy_eV_per_atom": 4.53, "band_gap_eV": 0.0, "states_at_fermi_level_per_eV_per_atom": 0.65, "unenhanced_sommerfeld_coefficient_mJ_per_K2_per_mol_of_atoms": 1.52, "density_g_per_cm3": 8.2, "volume_Å3_per_atom": 11.99, "magnetic_order": "ferromagnetic", "kind_of_order_is_decided_in_this_method": true, "net_moment_μB_per_formula_unit": 31.36, "dimensions_of_bonding": 3, "is_polar": false, "nearest_neighbours_Å": {"Fe–Fe": 2.47, "Fe–Ge": 2.51, "Fe–Ni": 2.52}, "neighbours": {"Fe1": "14 Fe (8 at 2.47 and 6 at 2.88 Å)", "Fe2": "10 Fe (8 at 2.49 and 2 at 2.88 Å) and 4 Ge at 2.88 Å", "Fe3": "10 Fe (4 at 2.47 to 2.49 and 6 at 2.85 to 2.91 Å), 3 Ge at 2.51 Å and 1 Ni at 2.52 Å", "Ni": "8 Fe at 2.52 Å and 6 Ge at 2.88 Å", "Ge": "12 Fe (8 at 2.51 and 4 at 2.88 Å) and 2 Ni at 2.88 Å"}, "lowest_mixture_of_other_formulas": [{"formula": "Fe9Ge", "space_group": "C2/m", "share_of_atoms": 0.625, "formation_energy_eV_per_atom": -0.05, "structure_is_by_analogy": true}, {"formula": "Fe3Ge", "space_group": "Pm-3m", "share_of_atoms": 0.25, "formation_energy_eV_per_atom": -0.075, "structure_is_from": "the Materials Project"}, {"formula": "NiGe", "space_group": "Pnma", "share_of_atoms": 0.125, "formation_energy_eV_per_atom": -0.263, "structure_is_from": "the Materials Project"}], "energy_above_that_mixture_meV_per_atom": 71}, "notes_on_the_results": {"notes": ["In a separate calculation of its elastic constants at 0 K, a strain lowered the structure's energy, so it came out mechanically unstable. These values are for it undistorted."]}, "run_times": {"relaxation_and_ground_state": ["The learned potential PET-OMat, first guess at the structure, which DFT may not use (16 atoms): 7 s on 4 vCPUs (Intel Xeon).", "r²SCAN single point, 13 runs: from 11 s (16 atoms, 256 k-points, light settings) to 1.9 min (32 atoms, 128 k-points, spin-polarised, light settings) on 4 vCPUs, summing to 9.7 min.", "r²SCAN single point, 2 runs (32 atoms, spin-polarised): 16 s (128 k-points, light settings) and 45 s (216 k-points) on 16 vCPUs (AMD EPYC).", "r²SCAN relaxation (16 atoms, 256 k-points, spin-polarised, 7 steps): 45 s on 4 vCPUs (Intel Xeon 6975P-C).", "r²SCAN relaxation (32 atoms, 100 k-points, spin-polarised, 7 steps): 7 s on one H100 GPU.", "r²SCAN relaxation, 2 runs (16 atoms, spin-polarised): 22 s (256 k-points, 8 steps) and 26 s (180 k-points, 5 steps) on 16 vCPUs.", "r²SCAN single point (16 atoms, 256 k-points, spin-polarised, light settings): 78 s on 4 vCPUs (Intel Xeon 6975P-C).", "r²SCAN single point with band energies (16 atoms, 500 k-points, bands at 55 k-points, spin-polarised): 1.7 min on 4 vCPUs (Intel Xeon Platinum 8488C).", "Together these used 83 vCPU-minutes and 7 s of an H100."]}}